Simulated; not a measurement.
{"formula": "YCu11Al", "space_group": "C2/m", "property": "electric field gradients and quadrupole couplings", "method": {"name": "r²SCAN", "program": "dft", "known_error": "In our tests on 74 crystals, 83 quadrupole couplings of various elements lay typically 10% from the measured ones, and within 25% four times in five, though small ones can be far off."}, "notes": ["The gradients are for atoms at rest. Vzz is the tensor's principal value of largest size. A coupling is the size of eQVzz/h, for the isotope's tabulated quadrupole moment Q (Stone, IAEA, INDC(NDS)-0833, 2021). A site's number counts its element's sites in the structure's order."], "caution": "Some of these results are doubtful; see the notes after them.", "values": {"sites": {"Y": {"Vzz_1e21_V_per_m2": -1.73, "asymmetry": 0.53}, "Cu1": {"Vzz_1e21_V_per_m2": 1.87, "asymmetry": 0.71, "Vzz_axis": "at 45° to its shortest bond (to Al)", "isotope": "63Cu", "quadrupole_coupling_size_MHz": 9.95, "highest_NQR_line_MHz": 5.37}, "Cu2": {"Vzz_1e21_V_per_m2": 3.67, "asymmetry": 0.92, "Vzz_axis": "at 63° to its shortest bond (to Cu)", "isotope": "63Cu", "quadrupole_coupling_size_MHz": 19.5, "highest_NQR_line_MHz": 11.0}, "Cu3": {"Vzz_1e21_V_per_m2": -3.3, "asymmetry": 0.19, "Vzz_axis": "at 21° to its shortest bond (to Cu)", "isotope": "63Cu", "quadrupole_coupling_size_MHz": 17.5, "highest_NQR_line_MHz": 8.83}, "Cu4": {"Vzz_1e21_V_per_m2": -2.06, "asymmetry": 0.96, "Vzz_axis": "at 89° to its shortest bond (to Cu)", "isotope": "63Cu", "quadrupole_coupling_size_MHz": 11.0, "highest_NQR_line_MHz": 6.27}, "Al": {"Vzz_1e21_V_per_m2": -1.72, "asymmetry": 0.55, "isotope": "27Al", "quadrupole_coupling_size_MHz": 6.09, "highest_NQR_line_MHz": 1.73}}}, "structure": {"cell": {"a": 4.792, "b": 11.793, "c": 6.49, "beta": 111.46}, "sites": [["Y", "2a", 0, 0, 0], ["Cu", "2c", 0, 0, 0.5], ["Cu", "4e", 0.25, 0.25, 0], ["Cu", "8j", 0.1097, 0.3879, 0.2218], ["Cu", "8j", 0.1722, 0.1793, 0.3526], ["Al", "2d", 0, 0.5, 0.5]], "relaxed_in": "r²SCAN", "starting_structure": "a calculated one from the Alexandria database"}, "ground_state": {"method": "r²SCAN", "program": "dft", "energy_above_hull_meV_per_atom": 20, "magnetic_order": "none"}, "notes_on_the_results": {"notes": ["By Löwdin's projections, Cu2's d orbitals hold 9.78 electrons, and dxy + dx²−y² − (dxz + dyz)/2 − dz² is 0.00, with z along the axis of Vzz; Cu3's d orbitals hold 9.76 electrons, and dxy + dx²−y² − (dxz + dyz)/2 − dz² is +0.02, with z along the axis of Vzz; Cu4's d orbitals hold 9.78 electrons, and dxy + dx²−y² − (dxz + dyz)/2 − dz² is 0.00, with z along the axis of Vzz. These counts move charge from anions to cations, so they compare only between sites with like neighbours, and to about 0.03 electron. A positive imbalance makes Vzz more positive, but uneven p orbitals, which aren't counted, often outweigh it.", "At Y and Al, a coarser mesh of k-points may change the gradient by up to a quarter, or by 0.04 × 10²¹ V/m² where it is small.", "Where the asymmetry is near 1, Vzz's sign and axis say little."]}, "run_times": {"this_property": ["r²SCAN single point with electric field gradients, 2 runs (13 atoms): 27 s (640 k-points) and 49 s (1,120 k-points) on 16 vCPUs (AMD EPYC).", "r²SCAN single point (13 atoms, 640 k-points): 36 s on 16 vCPUs (AMD EPYC).", "Together these used 30 vCPU-minutes."]}}